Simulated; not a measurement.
{"formula": "LaYZr2O7", "space_group": "Imma", "property": "relaxed structure and formation energy", "method": {"name": "r²SCAN", "program": "dft", "known_error": "On oxides and halides in our tests, it missed measured formation enthalpies by 0.07 eV per atom and volumes by 1% on average. Its competing phases and elements may have used any of our builds. Put on one zero, their energies agreed within 0.13 meV per atom in nine of ten, but about one magnetic run in fifty ended in another state."}, "notes": ["A learned potential took the relaxation's first steps, and DFT finished it. No distortion of lower symmetry was looked for, except any that an order of spins or orbitals brings, so the crystal may be unstable against one.", "The hull is built from a list of measured and predicted phases of these elements, in the same method. Most of those were relaxed by a learned potential and then loosely by DFT, which in a few left the potential's cell as it was.", "In our tests the cohesive energies of 22 transition metals missed by 0.4 eV per atom on average, and a compound carries its elements' errors in proportion.", "A label such as Zr1 counts that element's sites, in the structure's order.", "Our list of phases has no other structure of this formula, so none was compared.", "The gap in r²SCAN is typically 20 to 30% too narrow, by our tests."], "structure": {"cell": {"a": 7.535, "b": 7.528, "c": 10.673}, "sites": [["La", "4a", 0, 0, 0], ["Y", "4c", 0.25, 0.25, 0.25], ["Zr", "4b", 0, 0, 0.5], ["Zr", "4d", 0.25, 0.25, 0.75], ["O", "4e", 0, 0.25, 0.1372], ["O", "4e", 0, 0.25, 0.4155], ["O", "4e", 0, 0.25, 0.8347], ["O", "16j", 0.2088, 0.037, 0.627]], "relaxed_in": "r²SCAN", "before_relaxation": {"source": "a guess, made by putting other elements into another crystal's structure, and relaxing or resizing it with learned potentials", "space_group": "Imma", "cell": {"a": 7.524, "b": 7.528, "c": 10.657}, "sites": [["La", "4a", 0, 0, 0], ["Y", "4c", 0.25, 0.25, 0.25], ["Zr", "4b", 0, 0, 0.5], ["Zr", "4d", 0.25, 0.25, 0.75], ["O", "4e", 0, 0.25, 0.1362], ["O", "4e", 0, 0.25, 0.4153], ["O", "4e", 0, 0.25, 0.8347], ["O", "16j", 0.2088, 0.0368, 0.6271]]}}, "values": {"formation_energy_eV_per_atom": -3.786, "energy_above_hull_meV_per_atom": 32, "cohesive_energy_eV_per_atom": 7.36, "band_gap_eV": 3.96, "gap_is_direct": true, "least_direct_gap_eV": 3.96, "density_g_per_cm3": 5.73, "volume_Å3_per_atom": 13.76, "magnetic_order": "none", "dimensions_of_bonding": 3, "is_polar": false, "nearest_neighbours_Å": {"Zr–O": 2.09, "Y–O": 2.24, "La–O": 2.38}, "neighbours": {"La": "8 O (2 at 2.38, 2 at 2.58 and 4 at 2.59 Å) [distorted LaO₈ cube]", "Y": "8 O (2 at 2.24, 4 at 2.55 and 2 at 2.58 Å, the nearest two 180° apart)", "Zr1 and Zr2": "6 O at 2.09 to 2.10 Å [ZrO₆ octahedron, angles 80 to 100°]", "O1": "2 Y at 2.24 Å and 2 La at 2.38 Å", "O2": "2 Zr at 2.09 Å (129° apart) and 2 Y at 2.58 Å", "O3": "2 Zr at 2.09 Å (129° apart) and 2 La at 2.58 Å", "O4": "2 Zr at 2.10 Å (128° apart), 1 Y at 2.55 Å and 1 La at 2.59 Å"}, "shortest_distances_of_other_pairs_Å": {"La–La": 3.76, "Y–Zr": 3.76, "Zr–Zr": 3.76, "La–Zr": 3.77, "Y–Y": 3.77, "La–Y": 3.77}, "lowest_mixture_of_other_formulas": [{"formula": "La2Zr2O7", "space_group": "Fd-3m", "share_of_atoms": 0.5, "formation_energy_eV_per_atom": -3.801, "structure_is_from": "the Materials Project"}, {"formula": "Y4Zr3O12", "space_group": "P-1", "share_of_atoms": 0.345, "formation_energy_eV_per_atom": -3.844, "structure_is_from": "the Materials Project"}, {"formula": "Y2Zr4O11", "space_group": "Cm", "share_of_atoms": 0.154, "formation_energy_eV_per_atom": -3.811, "structure_is_from": "our own calculations"}], "energy_above_that_mixture_meV_per_atom": 32}, "notes_on_the_results": {"notes": ["Through its 8 O, La shares edges with 2 La, 4 Y and 6 Zr. Through its 8 O, Y shares edges with 4 La, 2 Y and 6 Zr. Through its 6 O, Zr1 shares edges with 2 La and 4 Y, and corners with 6 Zr (Zr–O–Zr 128 to 129°). Through its 6 O, Zr2 shares edges with 4 La and 2 Y, and corners with 6 Zr (Zr–O–Zr 128 to 129°).", "The formation energy is relative to double hcp La, hcp Y (ferromagnetic in r²SCAN, unlike the real metal; the moments lower that metal by about 40 meV per Y atom), ω-Zr (lower in r²SCAN than its usual form) and O₂ molecules.", "The relaxed crystal is itself among the listed phases, one built by analogy with a form of LaNdZr₂O₇.", "No moments survive from a start with parallel spins.", "The band gap is direct, at Γ."]}, "run_times": {"relaxation_and_ground_state": ["The learned potential PET-MAD, first guess at the structure, which DFT may not use (22 atoms): 12 s on 4 vCPUs (AMD EPYC).", "r²SCAN single point, 2 runs (22 atoms): 12 s (3×3×3 k-mesh, spin-polarised) and 23 s (5×5×5 k-mesh) on 4 vCPUs (AMD EPYC).", "r²SCAN relaxation (22 atoms, 3×3×3 k-mesh, 5 steps): 16 s on 4 vCPUs (AMD EPYC).", "r²SCAN single point with band energies (22 atoms, 3×3×3 k-mesh, bands at 63 k-points): 9 s on 16 vCPUs (AMD EPYC).", "r²SCAN single point with band energies (22 atoms, 3×3×3 k-mesh, bands at 8 k-points): 10 s on 4 vCPUs (AMD EPYC).", "Together these used 7.3 vCPU-minutes."]}}